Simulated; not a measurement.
{"material": "amorphous Ba₀.₉Ta₀.₁O₁.₁₅ on monolayer MoTe₂", "family": "amorphous insulators on monolayer channels", "design": {"channel": "MoTe2", "host": "Ba", "guest": "Ta", "share": 0.1, "nitrogen": 0}, "what": "one cell of amorphous Ba₀.₉Ta₀.₁O₁.₁₅", "formula": "Ba38Ta4O48", "method": "Quenched from the melt with the learned potential PET-MAD, which also gave the vibrations, and relaxed with its cell in r²SCAN (our DFT code). The gap with vibrations is from one snapshot, so its difference from the gap at rest is noisy. A gap is at Γ. It passes over one filled level for every 20 anions, and up to as many empty ones that are spread over fewer than ten atoms. Our DFT code is version 0.2.0, and VASP is version 6.6.1, in our patched build r10. PET-MAD gives forces in two ways, as the gradient of its energy and by a quicker direct prediction, which needn't agree with it. This cell was quenched with the gradient, and the glasses in the method's own check against measurements with the direct forces. The optical permittivity is from r²SCAN in VASP.", "check_against_measurements": {"summary": "This method failed its check, against 20 barriers for holes by photoemission on MoS₂ and WS₂ of one or more layers. A change of insulator was 1.31 eV off (root mean square), where 0.5 was allowed and predicting no change gives 1.28. The values were 1.0 eV off, and the worst, one each of TiO₂ and ZnO, 2.5 eV. Three changes of channel on silica were 0.95 eV off, against 0.57. Six conduction edges by internal photoemission were from 0.4 eV too low to 1.4 eV too high. These figures are from before hydrogen was tethered to the anions in the melt. The channel's gap, which the barrier for electrons subtracts, is unchecked, as are the density, the permittivity and the bonds.", "properties": {}}, "caveats": ["By our own rule, a cell is partly crystallised if its cations' strongest Bragg peak is over half a perfect crystal's. Glassy ones have 0.15 to 0.4 of it, and some lie between.", "The hybrid's gaps of these glasses can miss those of real films by about 2 eV either way. Silica's is 9.9 eV against a measured 8.9 (Afanas'ev and Stesmans, 2000)."], "quench_ps": 13.8, "partly_crystallised": false, "density_g_cm3": 5.572, "optical_permittivity_zz": 3.725, "gap_ev": {"r2scan": 2.622, "hse06": 3.507, "dielectric_dependent_pbe0": 4.381, "dielectric_dependent_pbe0_with_vibrations": 4.059}, "cations": {"Ba": {"anions_around": 5.053, "median_bond_angstrom": 2.672}, "Ta": {"anions_around": 4.75, "median_bond_angstrom": 1.934}}, "largest_force_left_ev_angstrom": 0.201, "structure_from_learned_potential": {"lattice_angstrom": [[12.706, 0.0, 0.0], [0.0, 12.706, 0.0], [0.0, 0.0, 12.706]], "sites_fractional": [["O", 0.1567, 0.6512, 0.5857], ["O", 0.8877, 0.5806, 0.5393], ["Ba", 0.5201, 0.612, 0.2946], ["Ba", 0.1476, 0.3587, 0.9263], ["O", 0.6839, 0.5918, 0.6154], ["Ba", 0.7163, 0.4326, 0.4901], ["Ba", 0.534, 0.1804, 0.5085], ["Ba", 0.4715, 0.0464, 0.2172], ["O", 0.3471, 0.8974, 0.3569], ["Ta", 0.8263, 0.5691, 0.6898], ["O", 0.4759, 0.4641, 0.1235], ["Ba", 0.3366, 0.4069, 0.4701], ["O", 0.9562, 0.4909, 0.2568], ["Ba", 0.3502, 0.9402, 0.7339], ["Ba", 0.4485, 0.7673, 0.9863], ["Ba", 0.9543, 0.635, 0.9247], ["O", 0.657, 0.7945, 0.9837], ["O", 0.1937, 0.4444, 0.3316], ["O", 0.501, 0.5969, 0.8637], ["Ba", 0.9635, 0.0727, 0.5123], ["Ba", 0.5528, 0.0983, 0.936], ["O", 0.8908, 0.6984, 0.3248], ["O", 0.1599, 0.2534, 0.1024], ["O", 0.7178, 0.5301, 0.2937], ["O", 0.8251, 0.7255, 0.7066], ["Ta", 0.7521, 0.0304, 0.6909], ["O", 0.4275, 0.1907, 0.0806], ["O", 0.9794, 0.2908, 0.8508], ["O", 0.6503, 0.9274, 0.6617], ["Ba", 0.3049, 0.7354, 0.4924], ["O", 0.1993, 0.7438, 0.2982], ["O", 0.5731, 0.2961, 0.9137], ["O", 0.3953, 0.9506, 0.9254], ["O", 0.4463, 0.81, 0.1893], ["Ba", 0.2636, 0.2178, 0.6776], ["Ba", 0.0599, 0.2958, 0.3477], ["O", 0.5327, 0.377, 0.5395], ["O", 0.8305, 0.6383, 0.1102], ["O", 0.0811, 0.5167, 0.0129], ["Ba", 0.4969, 0.552, 0.6481], ["Ba", 0.6799, 0.8359, 0.1963], ["O", 0.9703, 0.5608, 0.7426], ["O", 0.7353, 0.0904, 0.8243], ["Ba", 0.0122, 0.8688, 0.3009], ["Ba", 0.6615, 0.5691, 0.0026], ["Ba", 0.8043, 0.9553, 0.9999], ["O", 0.7577, 0.3962, 0.0312], ["O", 0.8895, 0.9809, 0.6932], ["Ba", 0.2368, 0.6192, 0.7596], ["Ba", 0.6411, 0.7483, 0.7818], ["Ba", 0.9352, 0.3648, 0.0855], ["O", 0.2398, 0.9561, 0.1683], ["Ba", 0.2589, 0.0729, 0.4163], ["Ba", 0.0146, 0.38, 0.6737], ["Ba", 0.1784, 0.5738, 0.1716], ["O", 0.5929, 0.0449, 0.3677], ["O", 0.6519, 0.0621, 0.1106], ["Ba", 0.7844, 0.7532, 0.4955], ["O", 0.3958, 0.754, 0.671], ["Ba", 0.0088, 0.0967, 0.8218], ["Ba", 0.5303, 0.8976, 0.4777], ["Ba", 0.3294, 0.3251, 0.1972], ["Ba", 0.7662, 0.0986, 0.275], ["Ba", 0.7554, 0.3286, 0.8385], ["Ba", 0.275, 0.0997, 0.0053], ["Ba", 0.0544, 0.5936, 0.4335], ["O", 0.2689, 0.4072, 0.7655], ["O", 0.963, 0.8758, 0.4841], ["Ta", 0.2988, 0.8312, 0.2221], ["Ba", 0.43, 0.422, 0.9182], ["O", 0.8191, 0.4145, 0.6623], ["Ba", 0.6095, 0.3099, 0.1183], ["O", 0.1038, 0.2319, 0.5504], ["O", 0.2659, 0.7463, 0.0954], ["O", 0.7647, 0.5561, 0.8299], ["O", 0.752, 0.1304, 0.5855], ["Ba", 0.0081, 0.7816, 0.6641], ["O", 0.6263, 0.7676, 0.3712], ["O", 0.1076, 0.7495, 0.8379], ["O", 0.4148, 0.5819, 0.4515], ["O", 0.2066, 0.0893, 0.8127], ["Ba", 0.0375, 0.0976, 0.1545], ["O", 0.9076, 0.2329, 0.2297], ["O", 0.3759, 0.2212, 0.3595], ["Ba", 0.1618, 0.869, 0.9685], ["Ta", 0.8449, 0.5858, 0.245], ["O", 0.8527, 0.9439, 0.197], ["O", 0.0685, 0.0695, 0.348], ["O", 0.3817, 0.0752, 0.5891], ["O", 0.0044, 0.9909, 0.9831]]}, "structure_after_r2scan": {"lattice_angstrom": [[11.904, 0.107, 0.161], [0.107, 12.59, -0.672], [0.161, -0.672, 13.381]], "sites_fractional": [["O", 0.2106, 0.6134, 0.5695], ["O", 0.9097, 0.5937, 0.5616], ["Ba", 0.4995, 0.6133, 0.2596], ["Ba", 0.1165, 0.4551, 0.8552], ["O", 0.6732, 0.601, 0.6193], ["Ba", 0.6386, 0.4691, 0.4705], ["Ba", 0.5612, 0.1809, 0.5035], ["Ba", 0.4653, 0.0641, 0.2187], ["O", 0.3378, 0.8714, 0.4009], ["Ta", 0.8206, 0.5554, 0.6771], ["O", 0.487, 0.4641, 0.1188], ["Ba", 0.3067, 0.4167, 0.5246], ["O", 0.9511, 0.5312, 0.145], ["Ba", 0.355, 0.9346, 0.7242], ["Ba", 0.4611, 0.7797, 0.0129], ["Ba", 0.8882, 0.6573, 0.911], ["O", 0.6933, 0.7765, 0.0004], ["O", 0.1554, 0.4014, 0.3811], ["O", 0.4517, 0.6047, 0.8953], ["Ba", 0.9493, 0.0644, 0.5424], ["Ba", 0.4854, 0.0974, 0.9305], ["O", 0.8903, 0.6828, 0.32], ["O", 0.1781, 0.405, 0.0278], ["O", 0.8081, 0.4536, 0.3163], ["O", 0.8327, 0.7123, 0.7422], ["Ta", 0.7397, 0.0023, 0.7094], ["O", 0.3968, 0.2044, 0.1026], ["O", 0.9875, 0.2829, 0.8181], ["O", 0.6722, 0.894, 0.6283], ["Ba", 0.3775, 0.695, 0.496], ["O", 0.2089, 0.7173, 0.2983], ["O", 0.5482, 0.3057, 0.8899], ["O", 0.394, 0.9117, 0.9086], ["O", 0.4557, 0.83, 0.2186], ["Ba", 0.3297, 0.2298, 0.7012], ["Ba", 0.9795, 0.3061, 0.3479], ["O", 0.5065, 0.3624, 0.5747], ["O", 0.7108, 0.6117, 0.1785], ["O", 0.0996, 0.6585, 0.9398], ["Ba", 0.525, 0.485, 0.7322], ["Ba", 0.6909, 0.8237, 0.2143], ["O", 0.953, 0.5209, 0.7544], ["O", 0.6686, 0.0093, 0.8349], ["Ba", 0.0066, 0.8591, 0.323], ["Ba", 0.6426, 0.5542, 0.994], ["Ba", 0.7867, 0.9588, 0.9947], ["O", 0.7674, 0.3909, 0.9953], ["O", 0.8905, 0.9717, 0.7253], ["Ba", 0.2717, 0.655, 0.7598], ["Ba", 0.6163, 0.752, 0.7695], ["Ba", 0.9562, 0.3381, 0.0376], ["O", 0.2246, 0.9664, 0.2568], ["Ba", 0.2568, 0.0771, 0.4474], ["Ba", 0.0112, 0.3429, 0.6421], ["Ba", 0.1543, 0.6064, 0.1109], ["O", 0.6278, 0.0235, 0.3446], ["O", 0.6504, 0.0815, 0.0988], ["Ba", 0.7789, 0.7401, 0.5036], ["O", 0.4299, 0.7407, 0.6745], ["Ba", 0.0692, 0.0878, 0.8004], ["Ba", 0.5374, 0.91, 0.4624], ["Ba", 0.3421, 0.3531, 0.2641], ["Ba", 0.7819, 0.1066, 0.2573], ["Ba", 0.7569, 0.3195, 0.8076], ["Ba", 0.2122, 0.2012, 0.0217], ["Ba", 0.0812, 0.592, 0.4286], ["O", 0.2843, 0.4334, 0.7359], ["O", 0.964, 0.8671, 0.4985], ["Ta", 0.2982, 0.8332, 0.2582], ["Ba", 0.3848, 0.4234, 0.9576], ["O", 0.8042, 0.4068, 0.6234], ["Ba", 0.6134, 0.2943, 0.079], ["O", 0.1325, 0.1676, 0.6054], ["O", 0.2653, 0.784, 0.1169], ["O", 0.7225, 0.5359, 0.8052], ["O", 0.7372, 0.1273, 0.6481], ["Ba", 0.0132, 0.78, 0.6606], ["O", 0.6159, 0.7263, 0.3874], ["O", 0.1698, 0.8605, 0.7632], ["O", 0.4378, 0.5038, 0.3959], ["O", 0.2861, 0.1425, 0.8505], ["Ba", 0.0492, 0.0478, 0.1698], ["O", 0.9678, 0.2288, 0.1778], ["O", 0.3971, 0.2014, 0.3676], ["Ba", 0.1777, 0.8662, 0.9525], ["Ta", 0.8377, 0.5657, 0.2398], ["O", 0.8688, 0.9325, 0.1823], ["O", 0.9726, 0.0983, 0.3673], ["O", 0.4169, 0.0727, 0.5773], ["O", 0.0611, 0.0411, 0.9823]]}, "run_times": ["r²SCAN and HSE06 on the channel in our DFT code, 2 runs (3 to 12 atoms): 17 to 235 s each on 16 vCPUs (AMD EPYC, Intel Xeon).", "melt and quench of the film with PET-MAD, 16 runs (135 atoms): 1,082 to 2,100 s each on 4 vCPUs (AMD EPYC, Intel Xeon).", "relaxation of the sheet on the film with PET-MAD and D3, 16 runs (171 atoms): 198 to 643 s each on 4 vCPUs (AMD EPYC, Intel Xeon).", "r²SCAN+rVV10 relaxation of the stack in our DFT code, 16 runs (171 atoms): 162 to 581 s each on 16 vCPUs (AMD EPYC, Intel Xeon).", "melt, quench and vibrations of the glass with PET-MAD, on its energy's gradient, 6 runs (90 atoms): 2,747 to 2,887 s each on 4 vCPUs (AMD EPYC).", "r²SCAN relaxation of the glass in our DFT code, 6 runs (90 atoms): 267 to 995 s each on 16 vCPUs (AMD EPYC, Intel Xeon).", "levels of the glass in our DFT code, once with HSE06 and twice with dielectric-dependent PBE0, 6 runs (90 atoms): 254 to 603 s each on 16 vCPUs (AMD EPYC, Intel Xeon)."]}